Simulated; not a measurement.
{"series": "Core levels after adsorption of the hydrides of group 15 on bare Co(0001)", "what_changes": "the element", "about": "These values are gathered from the members' own records, and the series may have further members that aren't given here. A pair of members is compared in the methods that have both. The methods disagree on it if two put it in opposite orders, each by more than any stated margin, and it's otherwise too close to tell if one is within that margin. Signs are counted likewise. A percentage is null where the mean size is within the margin. Agreement between methods doesn't show that they're right.", "quantities": [{"quantity": "shift of the named atom's line from the free molecule's, in eV", "methods_and_checks": ["Plane-wave PAW DFT in VASP 6.6.1, as the difference of total energies with and without a core hole, corrected on a surface for the hole's periodic images. Each functional takes the same structure, which r²SCAN+rVV10 in our DFT code relaxed, mostly from a learned potential's proposal. Each element's binding energies are tied to one measured line, so the functionals' agreement on their size shows little, and it's their changes between members that test them. The runs have a frozen core, and on our test molecules r²SCAN's 2p shifts of Al, Si, P and S were on average 6 to 7% larger than all-electron PySCF's, by up to 0.6 eV, and some metals' were off by as large a share or more. A small shift whose initial- and final-state parts nearly cancel can be off by a larger one. A member with unlike atoms of an element gives the sort that its note names. Unless the quantity names an element, that atom can be of another element from one member to the next, as the one that binds comes first. Outside metals each face has its own zero, its vacuum level, so a change of binding energy between faces includes that of their potentials, and spectra wouldn't show it as it stands. Members can differ in their site and coverage, and their own records have the known errors."], "members": [{"member": "NH3", "note": "1s of N in NH3, bonded to 3 H, and to Co of the surface; counted from free NH3's N bonded to 3 H", "r²SCAN": -0.57, "RPBE": -0.76, "PBEsol": -0.49}, {"member": "PH3", "note": "2p3/2 of P in PH3, bonded to 3 H, and to 2 Co of the surface; counted from free PH3's P bonded to 3 H; its sort is unchecked against measurements", "r²SCAN": -1.69, "RPBE": -1.95, "PBEsol": -1.66}, {"member": "AsH3", "note": "3d5/2 of As in AsH3, bonded to 3 H, and to Co of the surface; counted from free AsH3's As bonded to 3 H; its sort is unchecked against measurements", "r²SCAN": -1.49, "RPBE": -1.7, "PBEsol": -1.44}], "agreement": {"margin": 0.1, "all methods": {"on_each_member's_sign": {"agree": 3, "disagree": 0}, "on_each_pair's_order": {"agree": 3, "disagree": 0}}, "RPBE against r²SCAN": {"on_each_member's_sign": {"agree": 3, "disagree": 0}, "on_each_pair's_order": {"agree": 3, "disagree": 0}, "mean_difference": -0.22, "mean_absolute_difference_as_percent_of_the_mean_size": 17.6, "mean_absolute_difference_in_changes_between_members_as_percent_of_their_mean_size": 6.2}, "PBEsol against r²SCAN": {"on_each_member's_sign": {"agree": 3, "disagree": 0}, "on_each_pair's_order": {"agree": 3, "disagree": 0}, "mean_difference": 0.0533, "mean_absolute_difference_as_percent_of_the_mean_size": 4.3, "mean_absolute_difference_in_changes_between_members_as_percent_of_their_mean_size": 4.5}}}, {"quantity": "shift from the substrate's own line, of a surface atom that the species has changed, in eV", "methods_and_checks": ["Plane-wave PAW DFT in VASP 6.6.1, as the difference of total energies with and without a core hole, corrected on a surface for the hole's periodic images. Each functional takes the same structure, which r²SCAN+rVV10 in our DFT code relaxed, mostly from a learned potential's proposal. Each element's binding energies are tied to one measured line, so the functionals' agreement on their size shows little, and it's their changes between members that test them. The runs have a frozen core, and on our test molecules r²SCAN's 2p shifts of Al, Si, P and S were on average 6 to 7% larger than all-electron PySCF's, by up to 0.6 eV, and some metals' were off by as large a share or more. A small shift whose initial- and final-state parts nearly cancel can be off by a larger one. A member with unlike atoms of an element gives the sort that its note names. Unless the quantity names an element, that atom can be of another element from one member to the next, as the one that binds comes first. Outside metals each face has its own zero, its vacuum level, so a change of binding energy between faces includes that of their potentials, and spectra wouldn't show it as it stands. Members can differ in their site and coverage, and their own records have the known errors."], "members": [{"member": "NH3", "note": "2p3/2 of surface Co bonded to 9 Co, and to N of the species; its own record has a doubt", "r²SCAN": -0.08, "RPBE": -0.1, "PBEsol": -0.1}, {"member": "PH3", "note": "2p3/2 of surface Co bonded to 9 Co, and to P of the species; its own record has a doubt; its sort is unchecked against measurements", "r²SCAN": -0.06, "RPBE": -0.02, "PBEsol": -0.05}, {"member": "AsH3", "note": "2p3/2 of surface Co bonded to 9 Co, and to As of the species; its own record has a doubt; its sort is unchecked against measurements", "r²SCAN": -0.03, "RPBE": -0.04, "PBEsol": -0.06}], "agreement": {"margin": 0.1, "all methods": {"on_each_member's_sign": {"agree": 0, "disagree": 0, "too_close_to_tell": 3}, "on_each_pair's_order": {"agree": 0, "disagree": 0, "too_close_to_tell": 3}}, "RPBE against r²SCAN": {"on_each_member's_sign": {"agree": 0, "disagree": 0, "too_close_to_tell": 3}, "on_each_pair's_order": {"agree": 0, "disagree": 0, "too_close_to_tell": 3}, "mean_difference": 0.00333, "mean_absolute_difference_as_percent_of_the_mean_size": null, "mean_absolute_difference_in_changes_between_members_as_percent_of_their_mean_size": null}, "PBEsol against r²SCAN": {"on_each_member's_sign": {"agree": 0, "disagree": 0, "too_close_to_tell": 3}, "on_each_pair's_order": {"agree": 0, "disagree": 0, "too_close_to_tell": 3}, "mean_difference": -0.0133, "mean_absolute_difference_as_percent_of_the_mean_size": null, "mean_absolute_difference_in_changes_between_members_as_percent_of_their_mean_size": null}}}]}